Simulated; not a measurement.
{"formula": "PdF2", "space_group": "P2_1/c", "property": "Bader charges", "method": {"name": "r²SCAN+rVV10, with Bader's analysis of the density", "program": "our DFT code", "known_error": "In our tests on over 100 crystals, our DFT code's and VASP's mean charges of an element differed by 0.01 e in the median, and by about 0.3 e at most, in perchlorates, where our DFT code's match a calculation with all the electrons."}, "notes": ["A Bader charge is not an oxidation state: in a salt it's usually smaller, and in an alloy it also counts how the atoms share the space.", "Our own script averages the atoms' charges, and gives any maximum of the density on a bond between two like atoms of a non-metal or metalloid to those atoms."], "caution": "The crystal's structure or ground state is in some doubt; see the notes after the results.", "structure": {"cell": {"a": 4.105, "b": 4.184, "c": 5.414, "beta": 115.95}, "sites": [["Pd", "2a", 0, 0, 0], ["F", "4e", 0.2444, 0.1664, 0.7803]], "relaxed_in": "r²SCAN+rVV10", "starting_structure": "a calculated one from the Alexandria database"}, "values": {"mean_charges_e": {"Pd": 1.19, "F": -0.59}, "mean_basin_volumes_Å3": {"Pd": 16.6, "F": 12.6}}, "ground_state": {"method": "r²SCAN+rVV10", "program": "our DFT code", "energy_above_hull_meV_per_atom": 77, "magnetic_order": "none"}, "notes_on_the_results": {"notes": ["The remaining notes are on the crystal's structure and ground state.", "The crystal lies 77 meV per atom above another structure of this formula, a measured one (COD 1008246) in space group Pa-3.", "Another structure of this formula, a measured one (COD 2310524) in space group P4_2/mnm, lies 59 meV per atom below the crystal.", "In our tests on compounds of Rh, Ir, Pd, Pt or Au with oxygen or a halogen, so narrow a gap in r²SCAN+rVV10 was typically 45 to 65% narrower than HSE06's, which may itself be too wide."]}, "run_times": {"this_property": ["Our DFT code, r²SCAN+rVV10 single point with Bader charges (6 atoms, 420 k-points): 13 s on 4 vCPUs (AMD EPYC)."]}}